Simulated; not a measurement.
{"formula": "Ba5Ga6O14", "space_group": "Cmc2_1", "property": "effective masses", "method": {"name": "r²SCAN without spin–orbit coupling or phonons, as the bare bands' conductivity masses, averaged over each edge's carriers at 300 K", "program": "The DFT code and BoltzTraP2 26.3.1", "known_error": "We have no test on bands as narrow as its holes', whose masses depend strongly on the functional, and whose real carriers often hop as small polarons, while in our tests the electrons' masses of 12 semiconductors were 8% off HSE06's."}, "notes": ["A carrier's mass is the harmonic mean over directions.", "The distance to the next band is the least at one k-point, among the states within 0.1 eV of the edge.", "A density-of-states mass gives the effective density of states at 300 K, and can lie under the conductivity mass where a band isn't parabolic.", "Coordinates of k are in the reciprocal axes of the conventional cell.", "The remaining notes are on the crystal's structure and ground state.", "The gap in r²SCAN is typically 20 to 30% too narrow, by our tests."], "structure": {"cell": {"a": 12.083, "b": 11.72, "c": 11.445}, "sites": [["Ba", "4a", 0, 0.0113, 0], ["Ba", "8b", 0.1433, 0.3345, 0.0407], ["Ba", "8b", 0.1539, 0.3652, 0.4706], ["Ga", "4a", 0, 0.1987, 0.2796], ["Ga", "4a", 0, 0.4922, 0.7584], ["Ga", "8b", 0.1364, 0.1545, 0.7362], ["Ga", "8b", 0.2413, 0.0959, 0.2573], ["O", "4a", 0, 0.1615, 0.6653], ["O", "4a", 0, 0.1936, 0.1234], ["O", "4a", 0, 0.355, 0.3132], ["O", "4a", 0, 0.494, 0.5995], ["O", "8b", 0.128, 0.4428, 0.8367], ["O", "8b", 0.127, 0.1434, 0.3569], ["O", "8b", 0.1504, 0.151, 0.8935], ["O", "8b", 0.2056, 0.0261, 0.6616], ["O", "8b", 0.2183, 0.2764, 0.6709]], "relaxed_in": "r²SCAN", "starting_structure": "a calculated one from the Materials Project"}, "values": {"electron_mass_mₑ": 0.39, "electron_masses_by_direction_mₑ": {"along a": 0.33, "along b": 0.38, "along c": 0.49}, "electron_density_of_states_mass_mₑ": 0.39, "effective_density_of_conduction_states_at_300_K_per_cm3": 6.1e+18, "conduction_bottom_at": "Γ", "distance_to_the_next_conduction_band_eV": 0.92, "hole_mass_mₑ": 11, "hole_masses_by_direction_mₑ": {"along c": 7.1, "along b": 14, "along a": 15}, "hole_density_of_states_mass_mₑ": 8.0, "effective_density_of_valence_states_at_300_K_per_cm3": 5.7e+20, "valence_top_at": "zone-boundary point k = (1, 0, 0)", "distance_to_the_next_valence_band_eV": 0.0}, "ground_state": {"method": "r²SCAN", "program": "dft", "energy_above_hull_meV_per_atom": 42, "magnetic_order": "none"}, "run_times": {"this_property": ["r²SCAN single point with band energies, 7 runs (50 atoms, 16 k-points): from 17 s (bands at 1 k-point) to 8.2 min (bands at 320 k-points) on 16 vCPUs (AMD EPYC), summing to 21 min.", "BoltzTraP2, band interpolation and Boltzmann transport (50 atoms, 14 bands, 258 irreducible k-points): 9 s on 4 vCPUs (Intel Xeon).", "Together these used 5.5 vCPU-hours."]}}